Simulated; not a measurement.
{"material": "amorphous C₇₈Si₁₂N₁₀ at 2.851 g/cm³", "nominal_atomic_percent": {"C": 78.0, "N": 10.0, "Si": 12.0}, "how_its_cells_were_made": "Learned potentials (NEPs) cooled 6 melts of about 100 atoms (starting temperature 4600 to 5200 K) at 11 to 180 K/ps, at the stated density. Of several coolings of each, the amorphous one of lowest energy was annealed by the learned potential PET-MAD. The amorphous ones were 6 from NEP89. VASP, in r²SCAN+rVV10 without spin, then relaxed each glass's atoms at 0 K. Springs hindered gas molecules from forming while it was hot. The density is an input. So fast a quench leaves far more dangling bonds than a real film has, and the composition may really crystallise or unmix.", "caution": "Some of these results are doubtful; see the notes after them.", "cell": "Number 3 of 6. One cell's values scatter about the glass's.", "atoms_in_the_cell": {"C": 78, "N": 10, "Si": 12}, "structure": {"method": "A learned potential's quench, last relaxed in r²SCAN+rVV10 by our DFT code.", "cubic_cell_side_angstrom": 9.373, "positions_angstrom": {"C": [[5.08, 3.6, 3.74], [5.09, 5.53, 6.93], [6.15, 6.34, 6.63], [6.71, 5.81, 2.96], [9.29, 4.08, 6.43], [7.73, 2.35, 3.63], [0.15, 5.94, 8.1], [4.36, 7.3, 2.64], [1.04, 4.21, 1.99], [1.25, 7.16, 2.65], [0.87, 9.24, 0.75], [5.62, 3.68, 2.45], [6.33, 5.57, 4.31], [1.04, 0.16, 2.18], [3.05, 6.53, 4.43], [8.0, 7.07, 5.81], [8.13, 2.37, 1.22], [1.8, 6.07, 3.55], [0.59, 4.91, 9.1], [7.45, 1.08, 3.15], [0.85, 7.8, 0.28], [5.01, 3.04, 1.29], [7.32, 6.97, 0.88], [2.41, 3.97, 6.02], [5.56, 4.46, 4.73], [5.35, 7.77, 4.95], [3.86, 2.97, 7.81], [0.19, 2.33, 0.53], [0.01, 6.43, 5.57], [2.07, 5.42, 6.47], [1.32, 1.54, 2.56], [7.48, 8.25, 0.36], [0.85, 1.66, 6.19], [1.42, 3.04, 8.02], [3.75, 3.56, 6.56], [5.76, 2.83, 0.12], [0.52, 5.78, 4.34], [7.17, 6.99, 2.3], [8.63, 3.89, 5.15], [0.97, 5.33, 0.95], [6.12, 3.24, 7.06], [4.2, 7.15, 4.04], [7.41, 5.78, 0.15], [8.31, 3.06, 2.54], [0.52, 5.49, 6.69], [0.26, 3.41, 8.82], [2.16, 4.69, 2.9], [9.2, 4.61, 4.07], [3.36, 4.53, 2.08], [2.55, 6.55, 5.73], [1.04, 6.78, 1.31], [0.49, 0.93, 9.31], [0.56, 8.3, 7.16], [0.96, 1.0, 4.96], [9.37, 7.92, 5.74], [6.5, 4.71, 2.1], [7.63, 1.05, 1.76], [7.38, 6.92, 7.24], [7.19, 9.18, 3.71], [1.33, 2.69, 1.45], [2.6, 2.76, 0.64], [7.9, 2.72, 4.96], [9.2, 4.03, 2.79], [5.24, 2.88, 8.21], [7.06, 4.63, 0.8], [3.66, 3.33, 1.38], [7.19, 3.24, 0.24], [0.57, 7.38, 8.34], [6.53, 6.68, 5.25], [1.45, 1.85, 3.89], [2.65, 2.77, 8.62], [1.18, 3.12, 6.56], [7.46, 9.09, 1.44], [1.01, 8.51, 3.19], [0.82, 8.87, 4.69], [5.13, 4.19, 6.17], [7.95, 5.77, 8.15], [5.88, 9.11, 4.36]], "N": [[5.47, 8.96, 7.98], [7.78, 0.72, 7.31], [3.36, 7.89, 7.51], [7.27, 8.33, 2.61], [4.87, 0.39, 3.43], [5.74, 0.75, 5.48], [3.98, 2.78, 4.05], [3.35, 0.26, 5.82], [4.17, 6.61, 9.36], [3.76, 0.13, 0.7]], "Si": [[4.2, 1.24, 4.71], [4.31, 8.95, 2.11], [6.95, 1.77, 6.23], [7.93, 3.82, 7.88], [3.6, 6.14, 7.78], [0.12, 0.67, 7.54], [4.71, 8.79, 6.47], [7.12, 8.66, 8.04], [4.16, 6.04, 1.53], [4.19, 8.36, 8.96], [2.22, 8.37, 6.24], [2.39, 3.42, 4.25]]}}, "density": {"method": "It's an input.", "g_per_cm3": 2.85}, "pressure": {"method": "The static pressure at that density, in r²SCAN+rVV10 by our DFT code.", "known_error": "It was within 1.5 GPa of VASP's in 19 films. It depends on the quench, and isn't a prediction of a deposited film's stress.", "gpa": 5.4}, "thermal_conductivity": {"method": "Calculated by the harmonic theory of Allen and Feldman, in r²SCAN+rVV10 without spin, by our plane-wave PAW DFT code. That relaxed the cell's atoms again at its volume, to 0.003 eV/Å, and found its force constants by perturbation theory, at 500 eV and the k-point (¼, ¼, ¼). They were interpolated to 4×4×4 wavevectors. The long-ranged forces of the Born charges are left out in this cell, where the filled and empty levels at that k-point, which may be a defect's, lie within 0.5 eV, and the levels there are smeared by 0.05 eV. A mode's diffusivity sums its couplings to the others by the heat flux, and we gave that sum's delta function a Gaussian's standard deviation of 2.5 meV, which is four spacings of the lower half of the modes. The modes have Bose–Einstein statistics, and the structure is frozen at every temperature. Anharmonicity, the long free paths of sound waves, any electrons' heat and a film's interfaces are left out.", "known_error": "It failed its check, and can read far too low. For 17 films of silicon nitride, silicon and carbon at room temperature, it gave a median 0.7 of the measured value, and 0.4 to 1.0 for eight in ten. It told them apart no better than one constant does. Hydrogenated silicon came out at a third of the measured value, and a bulk diamond-like carbon at under a tenth. Three carbon films read 0.8 to 1.5 at room temperature, and 0.4 to 0.9 at 100 K.", "cautions": ["Some of these results are doubtful; see the notes after them."], "at_300_k_w_per_m_k": 1.69, "along_x_y_and_z_at_300_k_w_per_m_k": [1.22, 1.74, 2.11], "by_temperature_w_per_m_k": {"100 K": 0.435, "150 K": 0.797, "200 K": 1.14, "250 K": 1.44, "300 K": 1.69, "400 K": 2.05, "500 K": 2.28, "600 K": 2.44}, "notes_on_the_results": {"cautions": ["In this cell, halving or doubling the Gaussian changes the value at 100 K by 18%."]}}, "notes_on_the_results": {"caution": ["Some or all of this glass's cells have partly unmixed, into domains about as wide as a cell. So the values can depend on the cell's size, and needn't be a uniform glass's."]}, "run_times": ["r²SCAN+rVV10 relaxation, perturbation theory and Allen–Feldman sums in our DFT code (100 atoms): 343 s on 16 vCPUs (AMD EPYC)."]}